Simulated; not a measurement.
{"formula": "La2Ti2SiO9", "space_group": "C2/m", "property": "band gap under pressure", "method": {"name": "r²SCAN, from cells of slightly less and more volume with the shape and atoms relaxed, at 0 K", "program": "dft", "known_error": "In our tests of r²SCAN on nine mostly stiff crystals without moments, the gap's dE/d ln V was on average 1.0 eV from the measured one and its dE/dP 7 meV per GPa, though a soft crystal's error per GPa can be many times that."}, "notes": ["The remaining notes are on the crystal's structure and ground state.", "In a wide-gap oxide of Ti, V, Nb, Ta, Mo or W, the gap in r²SCAN is typically 0 to 15% below the measured edge of absorption, by our tests."], "caution": "Some of these results are doubtful; see the notes after them.", "values": {"gap_slope_with_pressure_meV_per_GPa": 6.0, "gap_slope_with_log_volume_eV": -0.83, "least_direct_gap_slope_with_log_volume_eV": -0.87, "hydrostatic_bulk_modulus_GPa": 139}, "structure": {"cell": {"a": 17.025, "b": 5.744, "c": 7.66, "beta": 111.09}, "sites": [["La", "4i", 0.1057, 0, 0.6947], ["La", "4i", 0.2114, 0, 0.3042], ["Ti", "4g", 0, 0.2412, 0], ["Ti", "4i", 0.4187, 0, 0.5523], ["Si", "4i", 0.3382, 0, 0.0208], ["O", "4h", 0, 0.2783, 0.5], ["O", "4i", 0.0242, 0, 0.1779], ["O", "4i", 0.2451, 0, 0.8695], ["O", "4i", 0.3463, 0, 0.2368], ["O", "4i", 0.4726, 0, 0.814], ["O", "8j", 0.1169, 0.2576, 0.0126], ["O", "8j", 0.1605, 0.2604, 0.4819]], "relaxed_in": "r²SCAN", "starting_structure": "a measured one from the Crystallography Open Database"}, "ground_state": {"method": "r²SCAN", "program": "dft", "energy_above_hull_meV_per_atom": 0, "band_gap_eV": 3.1, "magnetic_order": "none"}, "notes_on_the_results": {"notes": ["With 2% less and more volume (steps of 0.02 in ln V), and the shape and atoms relaxed, the pressure changes by +3.01 and −2.56 GPa, which is a bulk modulus of 139 GPa. Each 1% of volume changes a by 0.16%, b by 0.27% and c by 0.59%, and the angles too.", "The r²SCAN gap changes by +16 meV when squeezed and by −17 meV when stretched, so dE/d ln V is −0.83 eV and dE/dP is 6.0 meV per GPa.", "The least direct gap changes by +17 meV when squeezed and by −18 meV when stretched, so its dE/d ln V is −0.87 eV and its dE/dP is 6.2 meV per GPa.", "Its elastic constants didn't settle whether the structure is mechanically stable, and these results are for it with its symmetry kept.", "A slope of under 1 eV in the volume is within the method's error, so even its sign is unsure."]}, "run_times": {"this_property": ["r²SCAN relaxation in a fixed cell, 9 runs (28 atoms, 120 k-points): from 23 s (4 steps) to 52 s (7 steps) on 16 vCPUs (AMD EPYC), summing to 5.5 min.", "r²SCAN single point with band energies, 3 runs (28 atoms, 36 k-points): from 11 s to 16 s (both of those: bands at 49 k-points) on 16 vCPUs (AMD EPYC), summing to 41 s.", "Together these used 99 vCPU-minutes."]}}